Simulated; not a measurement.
{"series": "Interstitial Al at the dislocations of 3C-SiC", "what_changes": "the dislocation", "about": "These values are gathered from the members' own records, and the series may have further members that aren't given here. A pair of members is compared in the methods that have both. The methods disagree on it if two put it in opposite orders, each by more than any stated margin, and it's otherwise too close to tell if one is within that margin. Signs are counted likewise. A percentage is null where the mean size is within the margin. Agreement between methods doesn't show that they're right.", "quantities": [{"quantity": "the binding energy at the best place found, with the Fermi level at mid-gap unless a note says otherwise, in eV (positive for attraction)", "methods_and_checks": ["Plane-wave PAW DFT, on periodic arrays of dislocations 1 to 4 nm apart. r²SCAN relaxed the structures, and the other methods are single points. This kind of calculation missed its small check against measurements. In Si, r²SCAN binds neutral O 44% and neutral B 90% more strongly than measured, and neutral Au 53% more weakly, though measurements average over sites. A weaker check of sites, mostly against images of nitride alloys, passed with 9 of 10: in eight cases in GaN, AlN and diamond (four from one experiment) r²SCAN puts the solute on the observed side of the core, as its size alone would, and in GaN it picks the dislocation that gathers more Al, but not the one that gathers more Mg. Binding energies in other hosts, and the charge levels, are unchecked."], "members": [{"member": "90° Shockley partial (C core; double period)", "note": "Its charge is +1 at the core and +3 in the perfect crystal.", "r²SCAN": 2.82, "HSE06": 2.44, "dielectric-dependent r²SCAN hybrid": 2.71}, {"member": "90° Shockley partial (Si core; double period)", "note": "Its charge is +3 at the core and +3 in the perfect crystal.", "r²SCAN": 0.93, "HSE06": 0.89, "dielectric-dependent r²SCAN hybrid": 0.88}, {"member": "30° Shockley partial (C core)", "note": "Its charge is +1 at the core and +3 in the perfect crystal.", "r²SCAN": 3.79, "HSE06": 3.36, "dielectric-dependent r²SCAN hybrid": 3.71}, {"member": "30° Shockley partial (Si core)", "note": "Its charge is +3 at the core and +3 in the perfect crystal.", "r²SCAN": 1.3, "HSE06": 1.31, "dielectric-dependent r²SCAN hybrid": 1.26}, {"member": "Lomer edge dislocation (C core)", "note": "Its charge is +3 at the core and +3 in the perfect crystal. Its record lists doubts.", "r²SCAN": 2.09, "HSE06": 2.11, "dielectric-dependent r²SCAN hybrid": 2.07}, {"member": "Lomer edge dislocation (Si core)", "note": "Its charge is +1 at the core and +3 in the perfect crystal. Its record lists doubts.", "r²SCAN": 3.39, "HSE06": 3.1, "dielectric-dependent r²SCAN hybrid": 3.27}, {"member": "perfect screw dislocation (glide set)", "note": "Its charge is +1 at the core and +3 in the perfect crystal.", "r²SCAN": 3.71, "HSE06": 3.35, "dielectric-dependent r²SCAN hybrid": 3.61}], "agreement": {"margin": 0.03, "all methods": {"on_each_member's_sign": {"agree": 7, "disagree": 0}, "on_each_pair's_order": {"agree": 20, "disagree": 0, "too_close_to_tell": 1}}, "HSE06 against r²SCAN": {"on_each_member's_sign": {"agree": 7, "disagree": 0}, "on_each_pair's_order": {"agree": 20, "disagree": 0, "too_close_to_tell": 1}, "mean_difference": -0.21, "mean_absolute_difference_as_percent_of_the_mean_size": 8.5, "mean_absolute_difference_in_changes_between_members_as_percent_of_their_mean_size": 16.7}, "dielectric-dependent r²SCAN hybrid against r²SCAN": {"on_each_member's_sign": {"agree": 7, "disagree": 0}, "on_each_pair's_order": {"agree": 21, "disagree": 0}, "mean_difference": -0.0743, "mean_absolute_difference_as_percent_of_the_mean_size": 2.9, "mean_absolute_difference_in_changes_between_members_as_percent_of_their_mean_size": 3.3}}}]}